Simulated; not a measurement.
{"formula": "La2MgZn3In4", "space_group": "P-4m2", "property": "relaxed structure and formation energy", "method": {"name": "r²SCAN", "program": "dft", "known_error": "On alloys and other crystals with few anions or none in our tests, it missed measured formation enthalpies by 0.05 eV per atom and volumes by 1.5% on average. Its competing phases and elements may have used any of our builds. Put on one zero, their energies agreed within 0.13 meV per atom in nine of ten, but about one magnetic run in fifty ended in another state."}, "notes": ["A learned potential took the relaxation's first steps, and DFT finished it. No distortion of lower symmetry was looked for, except any that an order of spins or orbitals brings, so the crystal may be unstable against one.", "The hull is built from a list of measured and predicted phases of these elements, in the same method. Most of those were relaxed by a learned potential and then loosely by DFT, which in a few left the potential's cell as it was.", "The states at the Fermi level are averaged over about 0.1 eV.", "A label such as Zn1 counts that element's sites, in the structure's order.", "Our list of phases has no other structure of this formula, so none was compared."], "structure": {"cell": {"a": 4.491, "c": 11.717}, "sites": [["La", "2g", 0, 0.5, 0.2567], ["Mg", "1a", 0, 0, 0], ["Zn", "1b", 0.5, 0.5, 0], ["Zn", "2g", 0, 0.5, 0.6377], ["In", "1c", 0.5, 0.5, 0.5], ["In", "1d", 0, 0, 0.5], ["In", "2g", 0, 0.5, 0.8582]], "relaxed_in": "r²SCAN", "before_relaxation": {"source": "a calculated one from the Alexandria database", "space_group": "P-4m2", "cell": {"a": 4.551, "c": 11.605}, "sites": [["La", "2g", 0, 0.5, 0.2562], ["Mg", "1a", 0, 0, 0], ["Zn", "1b", 0.5, 0.5, 0], ["Zn", "2g", 0, 0.5, 0.6367], ["In", "1c", 0.5, 0.5, 0.5], ["In", "1d", 0, 0, 0.5], ["In", "2g", 0, 0.5, 0.8593]]}}, "values": {"formation_energy_eV_per_atom": -0.478, "energy_above_hull_meV_per_atom": 23, "cohesive_energy_eV_per_atom": 2.84, "band_gap_eV": 0.0, "states_at_fermi_level_per_eV_per_atom": 0.3, "unenhanced_sommerfeld_coefficient_mJ_per_K2_per_mol_of_atoms": 0.7, "density_g_per_cm3": 6.73, "volume_Å3_per_atom": 23.63, "magnetic_order": "none", "dimensions_of_bonding": 3, "is_polar": false, "nearest_neighbours_Å": {"Zn–In": 2.58, "Mg–In": 2.79, "La–Zn": 3.41}, "neighbours": {"La": "6 Zn (4 at 3.41 and 2 at 3.75 Å), 8 In (4 at 3.45 and 4 at 3.63 Å) and 2 Mg at 3.75 Å", "Mg": "4 In at 2.79 Å, 4 Zn at 3.18 Å and 4 La at 3.75 Å [distorted cuboctahedron]", "Zn1": "4 In at 2.79 Å, 4 Mg at 3.18 Å and 4 La at 3.75 Å [distorted cuboctahedron]", "Zn2": "5 In (1 at 2.58 and 4 at 2.76 Å) and 4 La at 3.41 Å", "In1 and In2": "4 Zn at 2.76 Å, 4 In at 3.18 Å and 4 La at 3.63 Å [distorted cuboctahedron]", "In3": "3 Zn (1 at 2.58 and 2 at 2.79 Å), 2 Mg at 2.79 Å and 4 La at 3.45 Å"}, "lowest_mixture_of_other_formulas": [{"formula": "LaZn2In2", "space_group": "I4/mmm", "share_of_atoms": 0.75, "formation_energy_eV_per_atom": -0.514, "structure_is_by_analogy": true}, {"formula": "LaMg2In2", "space_group": "I4/mmm", "share_of_atoms": 0.25, "formation_energy_eV_per_atom": -0.46, "structure_is_from": "OQMD"}], "energy_above_that_mixture_meV_per_atom": 23}, "notes_on_the_results": {"notes": ["The formation energy is relative to double hcp La, hcp Mg, hcp Zn and tetragonal In.", "No lower state came from starting with parallel or opposed spins."]}, "run_times": {"relaxation_and_ground_state": ["The learned potential PET-MAD, first guess at the structure, which DFT may not use (10 atoms): 12 s on 4 vCPUs (AMD EPYC).", "r²SCAN single point, 9 runs: from 14 s (10 atoms, 128 k-points, light settings) to 40 s (20 atoms, 64 k-points, spin-polarised, light settings) on 4 vCPUs (AMD EPYC), summing to 4.2 min.", "r²SCAN single point, 2 runs (20 atoms, 64 k-points, spin-polarised, light settings): 15 to 19 s each on 16 vCPUs.", "r²SCAN relaxation (10 atoms, 196 k-points, 5 steps): 12 s on 16 vCPUs (AMD EPYC).", "r²SCAN single point with band energies (10 atoms, 196 k-points, bands at 111 k-points): 13 s on 16 vCPUs (AMD EPYC).", "Together these used 33 vCPU-minutes."]}}